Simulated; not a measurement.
{"step": "H2O* + O* → 2 OH*", "covered_by": "Si*, 16 in the cell, or 15.3 a nm²", "face": "δ-Ni₂Si(100)", "about": "Part of a network of reactions for the thermal atomic layer deposition of Ni2Si on itself. The slab was cut from the crystal at rev-vdW-DF2's lattice (a = 5.016, b = 3.715, c = 7.040 Å), and is 6.9 Å thick, with its lowest 44% of atoms held and Ni outermost. In rev-vdW-DF2 it had the lowest surface energy, by only 1 to 3%, of 57 endings of 9 low-index faces that aren't polar, each in its smallest cell, at chemical potentials midway between those of the film's equilibria with its two neighbouring solids. In rev-vdW-DF2's tests of this slab with Cl, CO and an adatom, a finer k-mesh than the energies' moved an energy of adsorption by up to 0.007 eV (0.5%), a wider cell (where the site was the same) by 0.009 eV (0.7%), and more held layers by 0.07 eV (5.0%), where the percentages are of those energies' mean size. The film is taken to be this form of the crystal, though it may grow in another, or be amorphous.", "method": "Plane-wave PAW DFT in our DFT code. rev-vdW-DF2 made the structures and vibrations, from starts that learned potentials proposed, and r²SCAN+rVV10, optB88-vdW and RPBE are single points on those structures. optB88-vdW is close kin to rev-vdW-DF2, so their agreement shows little. RPBE has no dispersion, so it binds large fragments too weakly, to the slab and to each other. A star marks what is adsorbed. Energies are electronic, with no zero-point energy unless they say so. PET-MAD ran with D3 dispersion. The slab is Ni48Si24, with its lowest 32 atoms held, in a cell of 1.05 nm² by 25 Å, with a dipole correction. Its k-mesh is 2×2 shifted for structures and 3×3 for energies, which are extrapolated from a Gaussian smearing of 0.2 eV. Each energy had a search for lower electronic states. rev-vdW-DF2's also tested for a magnet, and the other methods have spin only where it found one. In a bond or a structure the slab's atoms are marked (s) and the layer's (l), and z is from the slab's highest atom under the layer alone. Atoms count as bonded within 1.22 times the sum of their covalent radii plus 0.1 Å, and hollows of different stacking aren't told apart. Wavenumbers are with the slab held still, so by the reduced mass the stretch of a bond to one of its atoms is too low, by up to about half where that atom is much the lighter. The layer is held still too, so the stretch of a heavy atom's bond to one of its light atoms can be several times too low. The layer serves as the surface. Its atoms stay near their places in the lowest arrangement found in which all touch the slab, and none of the slab's moves by over about 1.8 Å. Each energy is taken against that layer alone. Whatever the equation names is added to the whole layer. Whether such a layer would form, or last at a process's temperature, isn't tested here. Each reactant and product is at its lowest found, in a cell of its own with the whole layer.", "the_layer_alone_in_rev-vdW-DF2": {"copies_by_their_bonds": {"Si to 3 Ni and 2 Si": 5, "Si to 1 Ni": 4, "Si to 2 Ni": 3, "Si to 2 Ni and 1 Si": 2, "Si to 3 Ni and 3 Si": 1, "Si to 3 Ni": 1}, "contacts_of_bonding_length_between_copies": {"Si–Si": 23}}, "search": "The learned potential PET-MAD began 18 scans and 40 guesses with the bonds half made, and refined the lowest. DFT tried 1 of its lowest paths, and a lower one may exist. Moves between sites are taken to be faster than the step.", "known_errors": ["Against 15 barriers of small molecules on Ru, Rh, Ir and NiAl, derived from measurements (three are those of functionals that match molecular beams, one of them RPBE), the mean absolute error was 0.41 eV (46% of the mean size) in rev-vdW-DF2, 0.50 (55%) in r²SCAN+rVV10, 0.35 (39%) in optB88-vdW and 0.16 (18%) in RPBE. On average rev-vdW-DF2 put the 7 from the gas 0.56 eV (77%) too low, the 5 splittings on the surface 0.29 eV (31%) too low and the 3 recombinations 0.28 eV (22%) too high. In rev-vdW-DF2, 29 differences between them of over 0.2 eV (0.87 on average) were 58% off, and 86% had the right sign. So rev-vdW-DF2 missed our pass mark (0.2 eV and 25%, with differences under 50% off and 85% right in sign). RPBE met it. Trends between faces are barely tested. No measured case had a halogen, a precursor or a large ligand, or was on Mo or a silicide.", "That check is of clean faces. Among spectators only two values were checked, water's binding among O on Ru and CO's barrier to burning among O on Rh (with 0.44 of a layer, against the measured 0.5), and the mean absolute error was 0.18 eV (20% of the mean size) in rev-vdW-DF2, 0.33 (37%) in r²SCAN+rVV10, 0.18 (21%) in optB88-vdW and 0.27 (30%) in RPBE. These are too few for a pass.", "A lower arrangement may exist. A fragment that is no step's reactant has seldom had such a start.", "Of 161 random states and tops on covered faces, a search twice as long from another seed found one lower by over 0.1 eV for 29 (18%), by 1.12 eV at most, and only a higher one for 25. It found one for 1 of the 2 that had none.", "In 14 random cases with no spin in the narrower cells, VASP's r²SCAN+rVV10 gave the saddles' heights over their two ends within 0.008 eV of this program's on average (1.0% of their mean size), and 0.04 eV at worst."], "outcome": "The top is a saddle that was converged on DFT's forces, with a negative curvature along its mode. DFT relaxations from its two sides gave the structures before and after it. Those could stop at 0.05 eV/Å, so either may be a shelf and no true minimum.", "top_above_the_reactants_eV": {"covered": {"rev-vdW-DF2": -0.21, "r²SCAN+rVV10": -0.24, "optB88-vdW": -0.18, "RPBE": -0.09, "range": "0.15 eV, 83% of their mean size (0.06 eV without RPBE)"}}, "top_above_the_products_eV": {"covered": {"rev-vdW-DF2": 0.08, "r²SCAN+rVV10": 0.02, "optB88-vdW": 0.15, "RPBE": 0.31, "range": "0.29 eV, 207% of their mean size (0.13 eV without RPBE)"}}, "reaction_energy_eV": {"covered": {"rev-vdW-DF2": -0.3, "r²SCAN+rVV10": -0.26, "optB88-vdW": -0.33, "RPBE": -0.4, "range": "0.14 eV, 43% of their mean size (0.07 eV without RPBE)", "signs": "agree"}, "clean": {"rev-vdW-DF2": -0.39, "r²SCAN+rVV10": -0.44, "optB88-vdW": -0.38, "RPBE": -0.24}}, "rates": {"about": "By transition-state theory, at kT/h over the highest in free energy of the top and the two sides, with no tunnelling, diffusion or count of equivalent paths. Where two fragments meet, a constant is per site, and is to be multiplied by both coverages. The adsorbate's atoms vibrate harmonically on a rigid slab, with imaginary modes and those under 50 cm⁻¹ raised to that, which understates the entropy of what is loosely bound. They leave out the layer's own vibrations and the entropy of its arrangements.", "°C": [200, 300, 400], "forward": {"rev-vdW-DF2_zero_point_change_to_the_top_eV": -0.08, "rev-vdW-DF2_prefactor_over_the_top_at_300_°C_per_s": "6.4e+11", "log10_rate_constant_per_s": {"rev-vdW-DF2": [13.0, 13.1, 13.1], "r²SCAN+rVV10": [13.0, 13.1, 13.1], "optB88-vdW": [13.0, 13.1, 13.1], "RPBE": [13.0, 13.1, 13.1], "range": [0.0, 0.0, 0.0], "range_without_RPBE": [0.0, 0.0, 0.0]}}, "backward": {"rev-vdW-DF2_zero_point_change_to_the_top_eV": -0.07, "rev-vdW-DF2_prefactor_over_the_top_at_300_°C_per_s": "5.4e+11", "log10_rate_constant_per_s": {"rev-vdW-DF2": [9.6, 10.2, 10.7], "r²SCAN+rVV10": [10.0, 10.5, 11.0], "optB88-vdW": [9.2, 9.9, 10.4], "RPBE": [8.4, 9.3, 9.8], "range": [1.6, 1.2, 1.2], "range_without_RPBE": [0.8, 0.6, 0.6]}}}, "in_rev-vdW-DF2": {"apart": {"H2O*": "O to 1 Si", "O*": "O to 2 Si", "OH*": "O to 1 Si"}, "along_the_path": {"before": {"eV_against_the_top_on_the_structures_mesh": -0.03, "parting_O1–H3_Å": 1.05, "forming_H3–O4_Å": 1.49, "bonded": "O to 1 Si; O to 2 Si"}, "top": {"eV_against_the_top_on_the_structures_mesh": 0.0, "parting_O1–H3_Å": 1.21, "forming_H3–O4_Å": 1.22, "bonded": "O to 1 Si; O to 2 Si"}, "after": {"eV_against_the_top_on_the_structures_mesh": -0.04, "parting_O1–H3_Å": 1.54, "forming_H3–O4_Å": 1.04, "bonded": "O to 1 Si; O to 2 Si"}}, "at_the_top": {"bonds_to_the_slab_Å": {"O1–Si(l)": [1.83], "O4–Si(l)": [1.76, 1.78]}, "own_bonds_Å": {"O1–H2": 0.98, "O1–H3": 1.21, "H3–O4": 1.22}, "bader_charge_e": -1.68, "bader_charges_e": {"O1": -1.32, "H2": 0.57, "H3": 0.63, "O4": -1.57}, "work_function_eV": {"the_layer_alone": 4.84, "with_it": 4.44}, "wavenumbers_cm-1": "463i 164 231 357 450 541 600 734 890 1179 1564 3600", "structure_Å": "O1 0.00 0.00 3.07; H2 -0.40 -0.28 3.92; H3 0.90 -0.75 2.78; O4 1.78 -1.34 2.17; Si(l) -1.24 -0.16 1.73; Si(l) 2.03 -0.44 0.65; Si(l) 2.05 -3.01 1.67"}}, "notes": ["Where a top lies below the reactants or the products, the barrier is only the rise to the higher of those."], "run_times": ["a search for a fragment's layers with the learned potential PET-MAD (97 atoms): 3,870 s on 16 vCPUs (AMD EPYC).", "anneals by molecular dynamics, and relaxations with a learned potential, and not DFT (88 atoms): 92 s on one shared H100.", "relaxations with a learned potential, and not DFT (88 atoms): 1 s on one shared H100.", "rev-vdW-DF2 relaxation of a slab in our DFT code, 5 runs (88 atoms): 44 to 94 s each on 16 vCPUs (AMD EPYC).", "rev-vdW-DF2 single point on a slab in our DFT code, with a search for lower electronic states, 4 runs (88 to 92 atoms): 24 to 1,283 s each on 16 vCPUs (AMD EPYC, Intel Xeon).", "a search for a fragment's poses with the learned potential PET-MAD (91 atoms): 344 s on 16 vCPUs (AMD EPYC).", "a search for a step's saddles with the learned potential PET-MAD (92 atoms): 1,138 s on 16 vCPUs (Intel Xeon).", "rev-vdW-DF2 search for a saddle and its ends in our DFT code, with the learned potential PET-MAD choosing the steps (92 atoms): 301 s on 16 vCPUs (AMD EPYC).", "r²SCAN+rVV10 single point on a slab in our DFT code, with a search for lower electronic states, 2 runs (88 to 92 atoms): 180 to 320 s each on 16 vCPUs (AMD EPYC, Intel Xeon).", "optB88-vdW single point on a slab in our DFT code, with a search for lower electronic states, 2 runs (88 to 92 atoms): 46 to 83 s each on 16 vCPUs (AMD EPYC).", "RPBE single point on a slab in our DFT code, with a search for lower electronic states, 2 runs (88 to 92 atoms): 42 to 44 s each on 16 vCPUs (AMD EPYC).", "rev-vdW-DF2 force constants of an adsorbate by finite differences in our DFT code (92 atoms): 444 s on 16 vCPUs (AMD EPYC)."]}